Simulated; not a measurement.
{"series": "On fluorinated monoclinic ZrO₂(-111), with 18.0 F per nm², one Zr atom takes one HCOO after another", "what_changes": "their number", "about": "These values are gathered from the members' own records, and the series may have further members that aren't given here. A pair of members is compared in the methods that have both. The methods disagree on it if two put it in opposite orders, each by more than any stated margin, and it's otherwise too close to tell if one is within that margin. Signs are counted likewise. A percentage is null where the mean size is within the margin. Agreement between methods doesn't show that they're right.", "quantities": [{"quantity": "the energy to take up the last ligand from its acid, in eV", "methods_and_checks": ["A model of a step in thermal atomic layer etching. Materials and reagents are varied systematically, so this pair needn't be a known or workable etch. Each value is the energy of its equation's right side less the left, so a large positive one is a very unfavourable step. What isn't in square brackets is a gas. Each gas is the one written molecule, though some would condense or form dimers, as those of Al and Ga do strongly. Plane-wave PAW DFT, with no zero-point terms. Learned potentials proposed the structures, r²SCAN+rVV10 converged them, and any other method is a single point on those. RPBE has no dispersion term, so can put a state that dispersion binds, as it does a large adsorbed molecule, far too high. This sort missed our check against the temperatures at which chlorosilanes and TiCl₄ begin to etch fluoride powders, which tests only an order. Over 17 cases, the energy of an atom's whole removal from one flat face in r²SCAN+rVV10 put 28 of 38 like pairs (74%) in the measured order, where the mark was 75% and chance gives 50%. Those cases rest on seven slabs, and no other ligand or sort of surface was tested. With two or more ligands on the atom, one search alone can miss a far lower form. "], "members": [{"member": "1", "note": "[surface] + HCOOH → [Zr with 1 HCOO] + HF. It starts from a rebuilt surface, 0.85 eV below the prepared one in r²SCAN+rVV10, in which the Zr atom has already come out onto the surface, 6.4 Å from its site, and has 6 F as neighbours. An O and an F have also traded sites 8 Å from that atom, which gives 0.2 eV of that gain. With 1 HCOO, 1 of the surface's own O has changed site. That state's energy includes this, on which the methods can differ much. With 1 HCOO, the Zr atom has moved 6.7 Å from its place in the rebuilt surface. The whole face can rebuild to a lower form. Its own record lists a doubt.", "r²SCAN+rVV10": -0.51, "HSE06-D3(BJ)": -0.55, "rev-vdW-DF2": -0.29, "RPBE": 0.82, "ωB97M-V": -0.66}, {"member": "2", "note": "[Zr with 1 HCOO] + HCOOH → [Zr with 2 HCOO] + HF. It starts from a rebuilt surface, 0.85 eV below the prepared one in r²SCAN+rVV10, in which the Zr atom has already come out onto the surface, 6.4 Å from its site, and has 6 F as neighbours. An O and an F have also traded sites 8 Å from that atom, which gives 0.2 eV of that gain. With 1 HCOO, 1 of the surface's own O has changed site. That state's energy includes this, on which the methods can differ much. With 1 HCOO, the Zr atom has moved 6.7 Å from its place in the rebuilt surface. With 2 HCOO, 2 of the surface's own O have changed site. That state's energy includes this, on which the methods can differ much. With 2 HCOO, the Zr atom has sunk back towards the slab, which undoes part of the rebuilding. The whole face can rebuild to a lower form. Its own record lists a doubt.", "r²SCAN+rVV10": -0.11, "HSE06-D3(BJ)": 0.0, "rev-vdW-DF2": 0.17, "RPBE": 1.06, "ωB97M-V": -0.09}, {"member": "3", "note": "[Zr with 2 HCOO] + HCOOH → [Zr with 3 HCOO] + HF. It starts from a rebuilt surface, 0.85 eV below the prepared one in r²SCAN+rVV10, in which the Zr atom has already come out onto the surface, 6.4 Å from its site, and has 6 F as neighbours. An O and an F have also traded sites 8 Å from that atom, which gives 0.2 eV of that gain. With 2 HCOO, 2 of the surface's own O have changed site. That state's energy includes this, on which the methods can differ much. With 2 HCOO, the Zr atom has sunk back towards the slab, which undoes part of the rebuilding. With 3 HCOO, 1 of the surface's own O has changed site. That state's energy includes this, on which the methods can differ much. With 3 HCOO, the Zr atom has moved 5.7 Å from its place in the rebuilt surface. The whole face can rebuild to a lower form. Its own record lists a doubt.", "r²SCAN+rVV10": -0.23, "HSE06-D3(BJ)": -0.29, "rev-vdW-DF2": -0.25, "RPBE": -0.08, "ωB97M-V": -0.33}, {"member": "4", "note": "[Zr with 3 HCOO] + HCOOH → [Zr with 4 HCOO] + HF. It starts from a rebuilt surface, 0.85 eV below the prepared one in r²SCAN+rVV10, in which the Zr atom has already come out onto the surface, 6.4 Å from its site, and has 6 F as neighbours. An O and an F have also traded sites 8 Å from that atom, which gives 0.2 eV of that gain. With 3 HCOO, 1 of the surface's own O has changed site. That state's energy includes this, on which the methods can differ much. With 3 HCOO, the Zr atom has moved 5.7 Å from its place in the rebuilt surface. With 4 HCOO, 1 of the surface's own O has changed site. That state's energy includes this, on which the methods can differ much. With 4 HCOO, the Zr atom has moved 5.7 Å from its place in the rebuilt surface. The whole face can rebuild to a lower form. Its own record lists a doubt.", "r²SCAN+rVV10": -0.3, "HSE06-D3(BJ)": -0.3, "rev-vdW-DF2": -0.18, "RPBE": 0.42, "ωB97M-V": -0.36}], "agreement": {"margin": 0.03, "all methods but RPBE": {"on_each_member's_sign": {"agree": 3, "disagree": 1}, "on_each_pair's_order": {"agree": 5, "disagree": 1}}, "all methods": {"on_each_member's_sign": {"agree": 1, "disagree": 3}, "on_each_pair's_order": {"agree": 3, "disagree": 3}}, "HSE06-D3(BJ) against r²SCAN+rVV10": {"on_each_member's_sign": {"agree": 3, "disagree": 0, "too_close_to_tell": 1}, "on_each_pair's_order": {"agree": 5, "disagree": 0, "too_close_to_tell": 1}, "mean_difference": 0.0025, "mean_absolute_difference_as_percent_of_the_mean_size": 18.3, "mean_absolute_difference_in_changes_between_members_as_percent_of_their_mean_size": 43.3}, "rev-vdW-DF2 against r²SCAN+rVV10": {"on_each_member's_sign": {"agree": 3, "disagree": 1}, "on_each_pair's_order": {"agree": 5, "disagree": 1}, "mean_difference": 0.15, "mean_absolute_difference_as_percent_of_the_mean_size": 55.7, "mean_absolute_difference_in_changes_between_members_as_percent_of_their_mean_size": 78.7}, "ωB97M-V against r²SCAN+rVV10": {"on_each_member's_sign": {"agree": 4, "disagree": 0}, "on_each_pair's_order": {"agree": 5, "disagree": 0, "too_close_to_tell": 1}, "mean_difference": -0.0725, "mean_absolute_difference_as_percent_of_the_mean_size": 28.7, "mean_absolute_difference_in_changes_between_members_as_percent_of_their_mean_size": 43.3}, "RPBE against r²SCAN+rVV10": {"on_each_member's_sign": {"agree": 1, "disagree": 3}, "on_each_pair's_order": {"agree": 3, "disagree": 3}, "mean_difference": 0.843, "mean_absolute_difference_as_percent_of_the_mean_size": 293.0, "mean_absolute_difference_in_changes_between_members_as_percent_of_their_mean_size": 314.2}}}, {"quantity": "the energy for the atom to leave with its ligands, in eV", "methods_and_checks": ["A model of a step in thermal atomic layer etching. Materials and reagents are varied systematically, so this pair needn't be a known or workable etch. Each value is the energy of its equation's right side less the left, so a large positive one is a very unfavourable step. What isn't in square brackets is a gas. Each gas is the one written molecule, though some would condense or form dimers, as those of Al and Ga do strongly. Plane-wave PAW DFT, with no zero-point terms. Learned potentials proposed the structures, r²SCAN+rVV10 converged them, and any other method is a single point on those. RPBE has no dispersion term, so can put a state that dispersion binds, as it does a large adsorbed molecule, far too high. This sort missed our check against the temperatures at which chlorosilanes and TiCl₄ begin to etch fluoride powders, which tests only an order. Over 17 cases, the energy of an atom's whole removal from one flat face in r²SCAN+rVV10 put 28 of 38 like pairs (74%) in the measured order, where the mark was 75% and chance gives 50%. Those cases rest on seven slabs, and no other ligand or sort of surface was tested. With two or more ligands on the atom, one search alone can miss a far lower form. "], "members": [{"member": "1", "note": "[Zr with 1 HCOO] → [vacancy] + ZrF₃(HCOO). It starts from a rebuilt surface, 0.85 eV below the prepared one in r²SCAN+rVV10, in which the Zr atom has already come out onto the surface, 6.4 Å from its site, and has 6 F as neighbours. An O and an F have also traded sites 8 Å from that atom, which gives 0.2 eV of that gain. With 1 HCOO, 1 of the surface's own O has changed site. That state's energy includes this, on which the methods can differ much. With 1 HCOO, the Zr atom has moved 6.7 Å from its place in the rebuilt surface. The whole face can rebuild to a lower form. Its own record lists a doubt.", "r²SCAN+rVV10": 3.38, "HSE06-D3(BJ)": 3.25, "rev-vdW-DF2": 2.68, "RPBE": 0.51, "ωB97M-V": 3.57}, {"member": "2", "note": "[Zr with 2 HCOO] → [vacancy] + ZrF₂(HCOO)₂. It starts from a rebuilt surface, 0.85 eV below the prepared one in r²SCAN+rVV10, in which the Zr atom has already come out onto the surface, 6.4 Å from its site, and has 6 F as neighbours. An O and an F have also traded sites 8 Å from that atom, which gives 0.2 eV of that gain. With 2 HCOO, 2 of the surface's own O have changed site. That state's energy includes this, on which the methods can differ much. With 2 HCOO, the Zr atom has sunk back towards the slab, which undoes part of the rebuilding. The whole face can rebuild to a lower form. Its own record lists a doubt.", "r²SCAN+rVV10": 3.66, "HSE06-D3(BJ)": 3.44, "rev-vdW-DF2": 2.75, "RPBE": -0.11, "ωB97M-V": 3.79}, {"member": "3", "note": "[Zr with 3 HCOO] → [vacancy] + ZrF(HCOO)₃. It starts from a rebuilt surface, 0.85 eV below the prepared one in r²SCAN+rVV10, in which the Zr atom has already come out onto the surface, 6.4 Å from its site, and has 6 F as neighbours. An O and an F have also traded sites 8 Å from that atom, which gives 0.2 eV of that gain. With 3 HCOO, 1 of the surface's own O has changed site. That state's energy includes this, on which the methods can differ much. With 3 HCOO, the Zr atom has moved 5.7 Å from its place in the rebuilt surface. The whole face can rebuild to a lower form. Its own record lists a doubt.", "r²SCAN+rVV10": 4.0, "HSE06-D3(BJ)": 3.9, "rev-vdW-DF2": 3.2, "RPBE": 0.39, "ωB97M-V": 4.24}, {"member": "4", "note": "[Zr with 4 HCOO] → [vacancy] + Zr(HCOO)₄. It starts from a rebuilt surface, 0.85 eV below the prepared one in r²SCAN+rVV10, in which the Zr atom has already come out onto the surface, 6.4 Å from its site, and has 6 F as neighbours. An O and an F have also traded sites 8 Å from that atom, which gives 0.2 eV of that gain. With 4 HCOO, 1 of the surface's own O has changed site. That state's energy includes this, on which the methods can differ much. With 4 HCOO, the Zr atom has moved 5.7 Å from its place in the rebuilt surface. The whole face can rebuild to a lower form. Its own record lists a doubt.", "r²SCAN+rVV10": 4.53, "HSE06-D3(BJ)": 4.49, "rev-vdW-DF2": 3.7, "RPBE": 0.52, "ωB97M-V": 4.83}], "agreement": {"margin": 0.03, "all methods but RPBE": {"on_each_member's_sign": {"agree": 4, "disagree": 0}, "on_each_pair's_order": {"agree": 6, "disagree": 0}}, "all methods": {"on_each_member's_sign": {"agree": 3, "disagree": 1}, "on_each_pair's_order": {"agree": 3, "disagree": 2, "too_close_to_tell": 1}}, "HSE06-D3(BJ) against r²SCAN+rVV10": {"on_each_member's_sign": {"agree": 4, "disagree": 0}, "on_each_pair's_order": {"agree": 6, "disagree": 0}, "mean_difference": -0.123, "mean_absolute_difference_as_percent_of_the_mean_size": 3.1, "mean_absolute_difference_in_changes_between_members_as_percent_of_their_mean_size": 15.0}, "rev-vdW-DF2 against r²SCAN+rVV10": {"on_each_member's_sign": {"agree": 4, "disagree": 0}, "on_each_pair's_order": {"agree": 6, "disagree": 0}, "mean_difference": -0.81, "mean_absolute_difference_as_percent_of_the_mean_size": 20.8, "mean_absolute_difference_in_changes_between_members_as_percent_of_their_mean_size": 17.4}, "ωB97M-V against r²SCAN+rVV10": {"on_each_member's_sign": {"agree": 4, "disagree": 0}, "on_each_pair's_order": {"agree": 6, "disagree": 0}, "mean_difference": 0.215, "mean_absolute_difference_as_percent_of_the_mean_size": 5.5, "mean_absolute_difference_in_changes_between_members_as_percent_of_their_mean_size": 14.8}, "RPBE against r²SCAN+rVV10": {"on_each_member's_sign": {"agree": 3, "disagree": 1}, "on_each_pair's_order": {"agree": 3, "disagree": 2, "too_close_to_tell": 1}, "mean_difference": -3.56, "mean_absolute_difference_as_percent_of_the_mean_size": 91.6, "mean_absolute_difference_in_changes_between_members_as_percent_of_their_mean_size": 94.5}}}, {"quantity": "the energy of the whole removal from this site, in eV", "methods_and_checks": ["A model of a step in thermal atomic layer etching. Materials and reagents are varied systematically, so this pair needn't be a known or workable etch. Each value is the energy of its equation's right side less the left, so a large positive one is a very unfavourable step. What isn't in square brackets is a gas. Each gas is the one written molecule, though some would condense or form dimers, as those of Al and Ga do strongly. Plane-wave PAW DFT, with no zero-point terms. Learned potentials proposed the structures, r²SCAN+rVV10 converged them, and any other method is a single point on those. RPBE has no dispersion term, so can put a state that dispersion binds, as it does a large adsorbed molecule, far too high. This sort missed our check against the temperatures at which chlorosilanes and TiCl₄ begin to etch fluoride powders, which tests only an order. Over 17 cases, the energy of an atom's whole removal from one flat face in r²SCAN+rVV10 put 28 of 38 like pairs (74%) in the measured order, where the mark was 75% and chance gives 50%. Those cases rest on seven slabs, and no other ligand or sort of surface was tested. With two or more ligands on the atom, one search alone can miss a far lower form. "], "members": [{"member": "1", "note": "[surface] + HCOOH → [vacancy] + ZrF₃(HCOO) + HF. It starts from a rebuilt surface, 0.85 eV below the prepared one in r²SCAN+rVV10, in which the Zr atom has already come out onto the surface, 6.4 Å from its site, and has 6 F as neighbours. An O and an F have also traded sites 8 Å from that atom, which gives 0.2 eV of that gain. The whole face can rebuild to a lower form. Its own record lists a doubt.", "r²SCAN+rVV10": 2.87, "HSE06-D3(BJ)": 2.7, "rev-vdW-DF2": 2.38, "RPBE": 1.33, "ωB97M-V": 2.91}, {"member": "2", "note": "[surface] + 2 HCOOH → [vacancy] + ZrF₂(HCOO)₂ + 2 HF. It starts from a rebuilt surface, 0.85 eV below the prepared one in r²SCAN+rVV10, in which the Zr atom has already come out onto the surface, 6.4 Å from its site, and has 6 F as neighbours. An O and an F have also traded sites 8 Å from that atom, which gives 0.2 eV of that gain. The whole face can rebuild to a lower form. Its own record lists a doubt.", "r²SCAN+rVV10": 3.04, "HSE06-D3(BJ)": 2.9, "rev-vdW-DF2": 2.62, "RPBE": 1.77, "ωB97M-V": 3.04}, {"member": "3", "note": "[surface] + 3 HCOOH → [vacancy] + ZrF(HCOO)₃ + 3 HF. It starts from a rebuilt surface, 0.85 eV below the prepared one in r²SCAN+rVV10, in which the Zr atom has already come out onto the surface, 6.4 Å from its site, and has 6 F as neighbours. An O and an F have also traded sites 8 Å from that atom, which gives 0.2 eV of that gain. The whole face can rebuild to a lower form. Its own record lists a doubt.", "r²SCAN+rVV10": 3.15, "HSE06-D3(BJ)": 3.07, "rev-vdW-DF2": 2.82, "RPBE": 2.19, "ωB97M-V": 3.16}, {"member": "4", "note": "[surface] + 4 HCOOH → [vacancy] + Zr(HCOO)₄ + 4 HF. It starts from a rebuilt surface, 0.85 eV below the prepared one in r²SCAN+rVV10, in which the Zr atom has already come out onto the surface, 6.4 Å from its site, and has 6 F as neighbours. An O and an F have also traded sites 8 Å from that atom, which gives 0.2 eV of that gain. The whole face can rebuild to a lower form. Its own record lists a doubt.", "r²SCAN+rVV10": 3.39, "HSE06-D3(BJ)": 3.35, "rev-vdW-DF2": 3.14, "RPBE": 2.74, "ωB97M-V": 3.39}], "agreement": {"margin": 0.03, "all methods but RPBE": {"on_each_member's_sign": {"agree": 4, "disagree": 0}, "on_each_pair's_order": {"agree": 6, "disagree": 0}}, "all methods": {"on_each_member's_sign": {"agree": 4, "disagree": 0}, "on_each_pair's_order": {"agree": 6, "disagree": 0}}, "HSE06-D3(BJ) against r²SCAN+rVV10": {"on_each_member's_sign": {"agree": 4, "disagree": 0}, "on_each_pair's_order": {"agree": 6, "disagree": 0}, "mean_difference": -0.108, "mean_absolute_difference_as_percent_of_the_mean_size": 3.5, "mean_absolute_difference_in_changes_between_members_as_percent_of_their_mean_size": 26.9}, "rev-vdW-DF2 against r²SCAN+rVV10": {"on_each_member's_sign": {"agree": 4, "disagree": 0}, "on_each_pair's_order": {"agree": 6, "disagree": 0}, "mean_difference": -0.373, "mean_absolute_difference_as_percent_of_the_mean_size": 12.0, "mean_absolute_difference_in_changes_between_members_as_percent_of_their_mean_size": 48.5}, "ωB97M-V against r²SCAN+rVV10": {"on_each_member's_sign": {"agree": 4, "disagree": 0}, "on_each_pair's_order": {"agree": 6, "disagree": 0}, "mean_difference": 0.0125, "mean_absolute_difference_as_percent_of_the_mean_size": 0.4, "mean_absolute_difference_in_changes_between_members_as_percent_of_their_mean_size": 7.8}, "RPBE against r²SCAN+rVV10": {"on_each_member's_sign": {"agree": 4, "disagree": 0}, "on_each_pair's_order": {"agree": 6, "disagree": 0}, "mean_difference": -1.1, "mean_absolute_difference_as_percent_of_the_mean_size": 35.5, "mean_absolute_difference_in_changes_between_members_as_percent_of_their_mean_size": 178.4}}}]}